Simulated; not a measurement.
{"formula": "Na3PaTi2Te6", "space_group": "C2/m", "property": "electric field gradients and quadrupole couplings", "method": {"name": "r²SCAN+rVV10", "program": "dft", "known_error": "In our tests on 74 crystals, none a known magnet or with a U, 83 quadrupole couplings lay typically 10% from the measured ones, but small ones can be far off, and in four salts with nearly degenerate d orbitals Fe's Mössbauer splittings were mostly 1.6 to 3 times too large."}, "notes": ["The gradients are for atoms at rest. Vzz is the tensor's principal value of largest size. A coupling is the size of eQVzz/h, for the isotope's tabulated quadrupole moment Q (Stone, IAEA, INDC(NDS)-0833, 2021). A site's number counts its element's sites in the structure's order.", "Spin–orbit coupling is left out, which can move the gradients at and beside Pa and Te. In our tests it moved some heavy elements' by next to nothing, and Bi's in Bi₂Se₃ by over half.", "The gradients are those of the magnetic state, whose order, uneven filling of the orbitals or slight distortion can give a site a gradient or an asymmetry that the structure's symmetry forbids. Where it makes a site's atoms differ, the largest is given. An NQR line leaves out the hyperfine field of that order, which would split it.", "The remaining notes are on the crystal's structure and ground state.", "Few compounds of Pa have been made, so a missing competing phase is likelier than usual.", "A partly filled 5f shell has several states in r²SCAN, and a calculation can end in one that is up to 0.1 eV per atom above the lowest, with another gap and another ranking of the magnetic orders. In our tests, r²SCAN's volumes for metals with moments on uranium, plutonium or americium ran from 6% too small to 15% too large.", "The ground state's moments on protactinium are the spins alone, without the orbital moments that spin–orbit coupling brings. The real moments on protactinium, and their order, may be quite different, and in many such metals they vanish.", "DFT can miss strong correlation in the 5f bands of protactinium, so the real states at the Fermi level may be quite different.", "r²SCAN+rVV10 can give a metal moments that are too large, or that the real one lacks, and can choose the wrong order."], "caution": "Some of these results are doubtful; see the notes after them.", "values": {"sites": {"Na1": {"Vzz_1e21_V_per_m2": -0.32, "asymmetry": 0.17, "Vzz_axis": "at 17° to its shortest bond (to Te)", "isotope": "23Na", "quadrupole_coupling_size_MHz": 0.812, "highest_NQR_line_MHz": 0.408}, "Na2": {"Vzz_1e21_V_per_m2": -0.21, "asymmetry": 0.86, "Vzz_axis": "at 43° to its shortest bond (to Te)", "isotope": "23Na", "quadrupole_coupling_size_MHz": 0.54, "highest_NQR_line_MHz": 0.302}, "Pa": {"Vzz_1e21_V_per_m2": null}, "Ti": {"Vzz_1e21_V_per_m2": 3.53, "asymmetry": 0.07, "isotope": "49Ti", "quadrupole_coupling_size_MHz": 21.1, "highest_NQR_line_MHz": 4.52}, "Te1": {"Vzz_1e21_V_per_m2": -9.75, "asymmetry": 0.14}, "Te2": {"Vzz_1e21_V_per_m2": -7.64, "asymmetry": 0.63}}}, "structure": {"cell": {"a": 7.174, "b": 12.439, "c": 7.922, "beta": 107.51}, "sites": [["Na", "2a", 0, 0, 0], ["Na", "4g", 0, 0.3438, 0], ["Pa", "2d", 0, 0.5, 0.5], ["Ti", "4h", 0, 0.1795, 0.5], ["Te", "4i", 0.2186, 0, 0.7156], ["Te", "8j", 0.2458, 0.1736, 0.2695]], "relaxed_in": "r²SCAN+rVV10", "starting_structure": "a calculated one from the Alexandria database"}, "ground_state": {"method": "r²SCAN+rVV10", "program": "dft", "energy_above_hull_meV_per_atom": 15, "magnetic_order": "ferromagnetic", "kind_of_order_is_decided_in_this_method": false}, "notes_on_the_results": {"notes": ["In 10²¹ V/m², Vzz comes out as −5.19 (asymmetry 0.35) at Pa. That isn't given as a value, since the f shell may be partly filled, and this calculation can't be relied on for which of its orbitals are filled.", "At Ti, Te1 and Te2, a coarser mesh of k-points may change the gradient by up to a quarter, or by 0.04 × 10²¹ V/m² where it is small.", "Where the asymmetry is near 1, Vzz's sign and axis say little.", "The remaining notes are on the crystal's structure and ground state.", "The magnetic order is undecided, since the lowest states are too close to rank with confidence.", "The ground state's bands, in r²SCAN+rVV10, touch or overlap only slightly, and that functional can close a real gap."]}, "run_times": {"this_property": ["r²SCAN+rVV10 single point with electric field gradients, 2 runs (12 atoms, spin-polarised): 64 s (294 k-points) and 2.6 min (525 k-points) on 16 vCPUs."]}}